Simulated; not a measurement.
{"fragment": "star-C4", "formula": "C4", "abbreviations": {"star-C4": "three bare carbon atoms around a fourth, C4"}, "face": "Mo(321)", "about": "Part of a survey of atoms and small clusters of C, B, Si and P, some with N or O, which a precursor or co-reactant might leave in the thermal atomic layer deposition of Mo on itself. The slab was cut from the crystal at rev-vdW-DF2's lattice (a = 3.149 Å), and is 8.2 Å thick, with its lowest 45% of atoms held. It has narrow (110) terraces, between close-packed steps. In rev-vdW-DF2's tests of this slab with Cl, CO and an adatom, a finer k-mesh than the energies' moved an energy of adsorption by up to 0.02 eV (0.9%), a wider cell (where the site was the same) by 0.010 eV (0.5%), and more held layers by 0.007 eV (0.4%), where the percentages are of those energies' mean size.", "method": "Plane-wave PAW DFT. rev-vdW-DF2 made the structures and vibrations, from starts that learned potentials proposed, and r²SCAN+rVV10, optB88-vdW and RPBE are single points on those structures. optB88-vdW is close kin to rev-vdW-DF2, so their agreement shows little, and RPBE has no dispersion, so it binds large fragments too weakly. A star marks what is adsorbed. Each fragment is alone in its cell on a clean face, where a film that grows is crowded and rough. Energies are electronic, with no zero-point energy unless they say so. The slab is Mo66, with its lowest 30 atoms held, in a cell of 1.11 nm² by 22.5 Å, with a dipole correction. Its k-mesh is 2×2 shifted for structures and 3×3 for energies, which are extrapolated from a Gaussian smearing of 0.2 eV. Each energy had a search for lower electronic states. rev-vdW-DF2's also tested for a magnet, and the other methods have spin only where it found one. Free molecules and solids were relaxed in rev-vdW-DF2 too, in cells and meshes of their own, and each method has one cutoff for them and the slab. Atoms count as bonded within 1.22 times the sum of their covalent radii plus 0.1 Å, and hollows of different stacking aren't told apart. Wavenumbers are with the slab held still, so by the reduced mass the stretch of a bond to one of its atoms is too low, by up to about half where that atom is much the lighter.", "search": "The learned potential PET-MAD relaxed 112 starts, which were made by docking it at random sites. It then tried 64 changes to the lowest. Another learned potential relaxed 144 more starts. DFT relaxed 4 of the proposed structures.", "known_errors": ["Against 9 binding energies of H, O and small molecules on Ru, Rh and Ir, derived from measurements, the mean absolute error was 0.33 eV (29% of the mean size) in rev-vdW-DF2, 0.49 (43%) in r²SCAN+rVV10, 0.33 (29%) in optB88-vdW and 0.29 (25%) in RPBE. In rev-vdW-DF2, all of them were too strong. RPBE's error is mostly that of NH₃ and two alkanes, which it binds too weakly or not at all. In rev-vdW-DF2, 7 differences between them of over 0.2 eV (0.61 on average) were 25% off, and 100% had the right sign. So rev-vdW-DF2 missed our pass mark (0.2 eV and 25%, with differences under 50% off and 85% right in sign). Trends between faces are barely tested. No measured case had a halogen, a precursor or a large ligand, or was on Mo or a compound.", "No measured case had B, Si, P, a bare cluster or a C–C scission, and the error in an energy of formation grows with each atom.", "A random 75 early fragments were searched again, about three times as hard and from another seed. In rev-vdW-DF2 that found a state over 0.1 eV lower (3% of a mean formation energy) in 6 of them, by at most 0.8 eV. The larger ones among them had had about 50 to 65 starts on PET-MAD, where later ones have 112."], "first_starts_that_became_something_else_on_PET-MAD": {"CCCC*": 16, "cyclo[C(C)CC]*": 9}, "formation_energy_eV": {"reaction": "4 CH4(g) → star-C4* + 8 H2(g)", "rev-vdW-DF2": 5.39, "r²SCAN+rVV10": 5.95, "optB88-vdW": 5.55, "RPBE": 6.74, "range": "1.35 eV, 23% of their mean size (0.56 eV without RPBE)", "signs": "agree"}, "formation_energy_per_atom_eV": {"rev-vdW-DF2": 1.35, "r²SCAN+rVV10": 1.49, "optB88-vdW": 1.39, "RPBE": 1.69}, "in_rev-vdW-DF2": {"bonded": "C to 3 Mo (×3); C to 1 Mo", "bonds_to_the_slab_Å": {"C1–Mo(s)": [1.94, 2.23, 2.37], "C2–Mo(s)": [2.2], "C3–Mo(s)": [2.02, 2.08, 2.39], "C4–Mo(s)": [2.06, 2.25, 2.28]}, "own_bonds_Å": {"C1–C2": 1.44, "C2–C3": 1.44, "C2–C4": 1.47}, "bader_charge_e": -2.44, "bader_charges_e": {"C1": -0.77, "C2": -0.07, "C3": -0.78, "C4": -0.83}, "work_function_eV": {"clean": 4.45, "with_it": 4.68}, "d_band_centre_of_the_bonded_atoms_when_clean_eV": -0.2, "largest_move_of_a_slab_atom_Å": 0.33, "wavenumbers_cm-1": "232 266 329 423 463 477 536 595 635 1003 1106 1224", "poses_and_their_eV_above_it_on_the_structures_mesh": [["C to 3 Mo (×2); C to 4 Mo (×2)", -0.01], ["C to 3 Mo (×3); C to 1 Mo", 0.0], ["C to 3 Mo (×2); C to 2 Mo (×2)", 0.35]], "structure_Å": "C1 0.00 0.00 0.50; C2 -1.37 -0.26 0.86; C3 -1.83 -1.62 0.89; C4 -2.17 0.78 0.21; Mo(s) -1.36 -0.75 -1.28; Mo(s) 1.56 -0.16 -0.65; Mo(s) -0.40 1.85 -0.68; Mo(s) -3.75 -1.58 0.08; Mo(s) -1.41 -3.41 0.05; Mo(s) -3.39 1.14 -1.41"}, "run_times": ["a search for a fragment's poses with the learned potential PET-MAD (70 atoms): 261 s on 16 vCPUs (Intel Xeon).", "relaxations with a learned potential, and not DFT (70 atoms): 18 s on one shared H100.", "rev-vdW-DF2 relaxation of a slab, 5 runs (66 to 70 atoms): 29 to 242 s each on 16 vCPUs (AMD EPYC, Intel Xeon).", "rev-vdW-DF2 single point on a slab, with a search for lower electronic states, 4 runs (66 to 70 atoms): 15 to 397 s each on 16 vCPUs (AMD EPYC).", "r²SCAN+rVV10 single point on a slab, with a search for lower electronic states, 2 runs (66 to 70 atoms): 109 to 295 s each on 16 vCPUs (AMD EPYC, Intel Xeon).", "optB88-vdW single point on a slab, with a search for lower electronic states, 2 runs (66 to 70 atoms): 31 to 73 s each on 16 vCPUs (AMD EPYC, Intel Xeon).", "RPBE single point on a slab, with a search for lower electronic states, 2 runs (66 to 70 atoms): 29 to 39 s each on 16 vCPUs (AMD EPYC).", "rev-vdW-DF2 force constants of an adsorbate by finite differences in the DFT code (70 atoms): 417 s on 16 vCPUs (AMD EPYC)."]}